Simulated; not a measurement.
{"formula": "CaB4S7", "space_group": "Pmn2_1", "property": "point defect", "of": {"defect": "Si on B's site", "site": ["B", "4b", 0.1228, 0.6694, 0.3721]}, "method": {"name": "r²SCAN supercell at one k-point, searched from several starting structures in PBEsol, corrected for its size, and set against HSE06's band edges", "program": "VASP 6.6.1, with our DFT code for the band edges and the permittivity, and pydefect 0.10.1 for the correction"}, "notes": ["The remaining notes are on the crystal's structure and ground state.", "The gap in r²SCAN is typically 20 to 30% too narrow, by our tests."], "caution": "Some of these results are doubtful; see the notes after them.", "values": {"host_band_gap_eV": 3.77, "stable_charges": [1, -1], "transition_levels": [{"charges": "+1/-1", "above_valence_band_eV": 2.72, "below_conduction_band_eV": 1.05}], "formation_energy_with_fermi_level_at_valence_band_top_eV": {"+1": -0.34, "-1": 5.1}, "formation_energy_with_fermi_level_in_mid_gap_eV": 1.54, "growth_for_these_energies": {"favours_the_defect": "most", "chemical_potentials_from_elements_at_0_K_eV": {"Si": -1.4, "B": -0.38}, "in_equilibrium_with": ["the phases into which the crystal would decompose, in its place", "solid B₂S₃ from our own calculations", "solid CaS from the Materials Project", "solid BS from our own calculations", "solid Ca₂SiS₄ from the Materials Project"]}}, "structure": {"cell": {"a": 13.165, "b": 5.469, "c": 5.27}, "sites": [["Ca", "2a", 0, 0.1569, 0], ["B", "4b", 0.1228, 0.6694, 0.3721], ["B", "4b", 0.2475, 0.1744, 0.389], ["S", "2a", 0, 0.8238, 0.4878], ["S", "4b", 0.1232, 0.3328, 0.4668], ["S", "4b", 0.1255, 0.7124, 1.0106], ["S", "4b", 0.2402, 0.8385, 0.5111]], "relaxed_in": "r²SCAN", "starting_structure": "a calculated one from the Alexandria database"}, "ground_state": {"method": "r²SCAN", "program": "our DFT code", "energy_above_hull_meV_per_atom": 43, "magnetic_order": "none"}, "notes_on_the_results": {"notes": ["Charges from +1 to −1 were calculated, in a supercell of 96 atoms whose images lie 10.9 Å apart. There, at one mean-value k-point, away from Γ, VASP relaxed 13 defect structures with PBEsol, and then, with r²SCAN, the best at each charge that the defect held. A relaxation stops, often at its first step in the second functional, once it is predicted to gain under 4 meV more in the first or 8 meV in the second, and that gain is counted. One that runs out of steps may have up to 50 meV left. The size correction (after Kumagai and Oba) uses a static permittivity of 11.1 to 17.9 by axis. Of two sites it is on the one that is lowest at a charge of +1, by 0.10 eV in PBEsol. Its other charges were started only there, and on another site its levels may differ.", "Aligned by the mean electrostatic potential, HSE06's valence-band top lies 0.44 eV below r²SCAN's, and its conduction-band bottom 0.23 eV above r²SCAN's, whose gap is 3.11 eV with the supercell's settings. Unless it is said below, a deep level stays put while those edges move, so its depth changes by that edge's shift.", "The level (+1/−1) takes more than one electron at once (negative U), and there the charge 0 lies 0.25 eV higher with its electron self-trapped (and its self-interaction taken out).", "At a charge of +1, it has 4 S at 2.07 to 2.14 Å, where B had 4 S at 1.91 to 1.94 Å. At a charge of −1, it has 3 S at 2.12 to 2.21 Å, where B had 4 S at 1.91 to 1.94 Å (of which 1 S is now 3.53 Å away), and lies 1.4 Å off the site.", "These energies put the crystal 43 meV per atom above its competing phases of other formulas, so it is taken as level with them, which narrows the chemical potentials' range or fixes them.", "The following capture's numbers are only for information, and aren't settled, since one of its two states is never stable. At a charge of 0 the defect can capture a hole from the valence-band top, which frees 2.97 eV. The atoms then move, by 3.9 amu^½ Å in mass-weighted distance, and give 0.95 eV to phonons, so the emission peaks at 2.02 eV. Of that relaxation, 0.16 eV is the correction for the cell's size, mostly for the ions' polarisation beyond it. The motion and its forces are only those within the cell. By the forces that set off that motion, the phonons' mean energy is 36 meV, and so the Huang–Rhys factor is 26. That makes the band 0.44 eV wide at half its height in the cold, and 0.56 eV at 300 K. The two states' parabolas cross 1.1 eV up, which is the classical barrier to capture without light. Any error in HSE06's gap passes into these energies. This capture is at the level (+1/0), 2.97 eV above the valence-band top and 0.80 eV below the conduction-band bottom. That isn't among the levels above, since the state at a charge of 0 misses being stable by 0.25 eV where it comes nearest. In that state the electron traps itself. 30% of its orbital is on one Si, with 28% in all on two S and 7% on one B nearby. The Si's 4 bonds to S, of 2.07 to 2.14 Å, lengthen by between 0.04 and 0.19 Å. The Si moves 0.18 Å relative to those neighbours.", "With the Fermi level at the valence-band top, the formation energy is 2.63 eV at a charge of 0. By these runs that charge is never stable.", "With the Fermi level less than 0.34 eV above the valence-band top its energy is below zero, so it would form until it had pushed the Fermi level back.", "Only the nearest neighbours are listed, so longer bonds may be left out. HSE06 often makes so wide a gap too narrow, by a few tenths of an eV or, in the widest, by over 2 eV, so levels may lie further from one edge or both than is given, and one just inside the true gap may be missed. The edges' error also passes into the formation energies of charged states, and of those with a shallow or localised carrier."], "on_the_method": {"known_error": "Twenty donors' levels were 0.15 eV from measured ones on average, but the seven deeper than 0.1 eV were 0.4 off and the worst 1.4; formation energies were 0.5 eV off for Schottky and Frenkel pairs, nearly all in halides, and a like calculation of neutral oxygen vacancies was 0.8 eV off."}}, "run_times": {"this_property": ["Our DFT code, r²SCAN single point (24 atoms, 36 k-points): 22 s on 4 vCPUs (Intel Xeon).", "Our DFT code, HSE06 single point with band energies (24 atoms, 18 k-points, bands at 6 k-points): 99 s on 16 vCPUs (AMD EPYC).", "Our DFT code, r²SCAN single point with band energies (24 atoms, 64 k-points, bands at 4 k-points): 52 s on 4 vCPUs (Intel Xeon).", "Our DFT code, r²SCAN DFPT Γ-point phonons, permittivity and Born charges with their ground state (24 atoms, 36 k-points, further k-points of its own for the field's response): 71 s on 16 vCPUs (AMD EPYC).", "Our DFT code, r²SCAN DFPT Γ-point phonons with their ground state (24 atoms, 100 k-points): 90 s on 16 vCPUs (AMD EPYC).", "pydefect, finite-size charge corrections, 20 runs: 2 to 5 s each on 4 vCPUs (AMD EPYC), summing to 66 s.", "Its runs, timed or not, include those on the perfect crystal, and any on an element, but not those behind its hull of competing phases."]}}